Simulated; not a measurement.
{"formula": "BaCr2As2", "space_group": "I4/mmm", "property": "vacancy", "of": {"defect": "As vacancy", "charge": 0}, "method": {"name": "r²SCAN supercell, relaxed in a fixed cell", "program": "dft", "known_error": "In 25 pure metals the vacancy's energy was 0.3 eV from the measured one on average and up to 1.1 eV off; no alloy or metallic compound was checked, and of magnetic compounds only two oxides, whose O vacancies were 0.3 and 0.9 eV too high."}, "notes": ["It is in an antiferromagnetic supercell of 50 atoms that repeats every 9.3 Å.", "In the compound the chemical potential of As is at most its element's, and wherever it is lower, the vacancy costs less by as much.", "The remaining notes are on the crystal's structure and ground state.", "r²SCAN can give a metal moments that are too large, or that the real one lacks, and can choose the wrong order.", "r²SCAN's large moments on Cr made several metals' volumes over 5% too large in our tests."], "structure": {"cell": {"a": 4.177, "c": 12.958}, "sites": [["Ba", "2a", 0, 0, 0], ["Cr", "4d", 0, 0.5, 0.25], ["As", "4e", 0, 0, 0.3595]], "relaxed_in": "r²SCAN", "starting_structure": "a calculated one from the Materials Project"}, "values": {"formation_energy_with_its_atom_put_in_its_element_eV": 2.91, "the_same_with_no_atom_moved_eV": 3.02, "element_as": "black As (space group Cmce, not its usual form)", "change_of_net_moment_muB": 0.0}, "ground_state": {"method": "r²SCAN", "program": "dft", "energy_above_hull_meV_per_atom": 0, "magnetic_order": "antiferromagnetic"}, "notes_on_the_results": {"notes": ["Relaxing moves the nearest atoms: 4 Cr by 0.04 Å inwards.", "A learned potential (PET-OMat) gave DFT its first guess. It also pushed the atoms around this vacancy to look for other minima, and the lowest that it reached in that way led DFT to the same energy as another starting structure."]}, "run_times": {"this_property": ["The learned potential PET-OMat, relaxations of a supercell with a vacancy (49 atoms, 1 defect position): 33 s on 16 vCPUs (AMD EPYC).", "r²SCAN relaxation in a fixed cell, 3 runs (18 k-points, spin-polarised): from 1.8 min (50 atoms, 4 steps) to 3.0 min (49 atoms, 7 steps) on 16 vCPUs (AMD EPYC), summing to 6.6 min.", "r²SCAN single point, 4 runs (spin-polarised): from 78 s (49 atoms, 18 k-points) to 7.2 min (49 atoms, 144 k-points) on 16 vCPUs (AMD EPYC), summing to 12 min.", "r²SCAN single point (10 atoms, 90 k-points, spin-polarised): 22 s on 4 vCPUs (AMD EPYC).", "Together these used 5.1 vCPU-hours.", "Its runs, timed or not, include those on the perfect crystal, but not any shared ones behind its element's energy."]}}